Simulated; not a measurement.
{"material": "amorphous As₃₆Se₆₄", "nominal_atomic_percent": {"As": 36.0, "Se": 64.0}, "how_its_cells_were_made": "A learned potential (a NEP) cooled 6 melts of about 100 atoms (starting temperature 1200 K) at 0.7 K/ps, under 0.3 GPa, and another, PET-MAD, annealed them. VASP, in r²SCAN+rVV10 without spin, then relaxed each glass's atoms and volume at 0 K. The melts were cooled under a load, which was chosen to bring six trial glasses near their measured densities. So fast a quench leaves more disorder than a real glass has, and the composition may really crystallise or unmix.", "cell": "Number 2 of 6. One cell's values scatter about the glass's.", "atoms_in_the_cell": {"As": 36, "Se": 64}, "structure": {"method": "A learned potential's quench, last relaxed in r²SCAN+rVV10 by our DFT code.", "cubic_cell_side_angstrom": 14.254, "positions_angstrom": {"As": [[10.98, 0.07, 5.2], [12.5, 8.49, 5.23], [2.97, 13.38, 11.68], [8.96, 11.15, 7.86], [12.45, 7.66, 11.69], [10.78, 4.2, 6.87], [6.01, 0.5, 10.0], [6.56, 8.28, 0.15], [3.55, 0.38, 5.08], [14.18, 4.74, 1.2], [6.66, 0.59, 6.38], [13.63, 2.48, 0.17], [7.3, 4.55, 10.56], [0.25, 5.9, 4.55], [14.22, 10.36, 12.67], [4.4, 5.42, 8.67], [5.17, 5.7, 4.57], [2.56, 12.45, 2.0], [6.28, 12.75, 1.39], [13.83, 4.13, 11.28], [3.02, 7.99, 6.38], [9.73, 0.51, 1.22], [10.77, 4.32, 14.12], [1.01, 9.27, 3.37], [5.87, 2.44, 3.43], [3.7, 10.7, 8.88], [11.27, 2.95, 3.5], [9.69, 10.2, 11.51], [10.6, 5.25, 10.92], [0.03, 3.94, 7.72], [4.23, 4.13, 12.64], [11.6, 10.74, 5.62], [11.64, 12.92, 12.95], [3.43, 7.52, 11.63], [1.8, 13.95, 8.25], [3.59, 10.46, 13.83]], "Se": [[12.63, 1.79, 5.31], [1.71, 13.42, 4.05], [12.93, 8.9, 2.87], [3.75, 3.2, 0.56], [4.77, 9.35, 1.41], [12.35, 9.11, 13.61], [8.49, 9.65, 0.64], [8.35, 14.11, 9.74], [9.37, 1.6, 4.25], [11.97, 5.69, 1.47], [12.02, 13.55, 3.12], [7.9, 10.28, 9.85], [9.7, 6.93, 9.36], [5.4, 13.58, 7.97], [2.49, 8.59, 8.63], [3.53, 2.52, 3.98], [14.05, 9.15, 10.61], [4.07, 10.03, 5.55], [1.94, 7.01, 3.22], [11.28, 10.3, 7.94], [4.74, 9.54, 11.9], [12.53, 5.57, 7.88], [5.4, 6.84, 10.32], [2.85, 11.64, 6.79], [0.49, 9.37, 5.74], [2.58, 0.97, 10.1], [6.57, 3.52, 12.61], [9.64, 6.17, 12.94], [0.85, 1.29, 1.63], [1.97, 11.59, 10.36], [12.94, 0.99, 10.11], [1.27, 4.7, 9.67], [13.6, 13.85, 8.39], [6.92, 4.12, 4.88], [10.27, 12.44, 2.0], [9.41, 10.12, 4.66], [5.35, 6.87, 6.84], [1.62, 9.07, 13.96], [5.57, 4.19, 1.78], [0.7, 13.29, 0.72], [10.14, 0.51, 13.03], [8.57, 1.18, 7.81], [13.61, 14.1, 12.07], [5.88, 3.56, 8.81], [11.12, 12.01, 10.78], [14.07, 6.12, 12.64], [10.8, 5.04, 4.62], [2.12, 1.48, 6.68], [7.29, 0.64, 1.04], [0.23, 3.79, 3.42], [8.25, 9.29, 6.51], [4.21, 14.04, 1.24], [8.46, 11.35, 13.26], [7.52, 6.94, 1.97], [9.14, 3.49, 1.31], [1.05, 2.9, 12.72], [6.16, 12.05, 3.78], [1.67, 5.11, 6.35], [7.73, 13.0, 5.21], [6.52, 7.66, 3.95], [8.93, 5.65, 7.58], [9.35, 3.25, 10.51], [3.95, 6.31, 13.66], [5.34, 12.94, 11.46]]}}, "density": {"method": "The volume that VASP's r²SCAN+rVV10 gave after the learned potential's quench.", "known_error": "It was about 4% under the measured density in 32 chalcogenide glasses and films.", "g_per_cm3": 4.44}, "thermal_conductivity": {"method": "Calculated by the harmonic theory of Allen and Feldman, in r²SCAN+rVV10 without spin, by our plane-wave PAW DFT code. That relaxed the cell's atoms again at its volume, to 0.003 eV/Å, and found its force constants by perturbation theory, at 300 eV and Γ. They were interpolated to 4×4×4 wavevectors, with the long-ranged forces of the Born charges. A mode's diffusivity sums its couplings to the others by the heat flux, and we gave that sum's delta function a Gaussian's standard deviation of 0.37 meV, which is four spacings of the lower half of the modes. The modes have Bose–Einstein statistics, and the structure is frozen at every temperature. Anharmonicity, the long free paths of sound waves, any electrons' heat and a film's interfaces are left out.", "known_error": "It usually reads low, and it failed its check on changes. For about 35 chalcogenide glasses and films at room temperature, it gave a median of about 0.75 of the measured value, and 0.6 to 1.15 for eight in ten. Most bulk selenides read about 0.7, as did Ge₂Sb₂Te₅, the best-measured film, while one laboratory's films and two Te-rich glasses mostly read high. It followed the changes among bulk Ge–Ga–Se glasses, but among like tellurides it did worse than assuming none. Other temperatures are unchecked, and many such glasses soften or crystallise below 600 K.", "at_300_k_w_per_m_k": 0.149, "along_x_y_and_z_at_300_k_w_per_m_k": [0.127, 0.132, 0.189], "by_temperature_w_per_m_k": {"100 K": 0.134, "150 K": 0.142, "200 K": 0.146, "250 K": 0.148, "300 K": 0.149, "400 K": 0.151, "500 K": 0.151, "600 K": 0.151}}, "dielectric_response": {"method": "Perturbation theory in r²SCAN+rVV10 by our DFT code, on one shifted k-point, with the ions' part from the harmonic modes at Γ. One soft mode can dominate that part in a cell.", "known_error": "These weren't checked against measurements, and defect levels in a quenched cell's gap can inflate them. In 99 chalcogenide cells the electronic constant was a median 6% above that of a method in VASP, and the static one 9%.", "electronic_dielectric_constant": 8.38, "static_dielectric_constant": 13.5, "mean_born_charges_e": {"As": 1.72, "Se": -0.97}}, "run_times": ["r²SCAN+rVV10 relaxation, perturbation theory with a field and Allen–Feldman sums in our DFT code (100 atoms): 1,107 s on 16 vCPUs (AMD EPYC)."]}